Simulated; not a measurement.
{"formula": "K2ZrS3", "space_group": "Cmcm", "property": "electric field gradients and quadrupole couplings", "method": {"name": "r²SCAN+rVV10", "program": "dft", "known_error": "In our tests on 74 crystals, 83 quadrupole couplings of various elements lay typically 10% from the measured ones, and within 25% four times in five, though small ones can be far off."}, "notes": ["The gradients are for atoms at rest. Vzz is the tensor's principal value of largest size. A coupling is the size of eQVzz/h, for the isotope's tabulated quadrupole moment Q (Stone, IAEA, INDC(NDS)-0833, 2021). A site's number counts its element's sites in the structure's order.", "The remaining notes are on the crystal's structure and ground state.", "The gap in r²SCAN+rVV10 is typically 20 to 30% too narrow, by our tests."], "structure": {"cell": {"a": 11.901, "b": 8.382, "c": 6.831}, "sites": [["K", "8g", 0.1623, 0.1657, 0.25], ["Zr", "4c", 0, 0.5896, 0.25], ["S", "4c", 0, 0.8681, 0.25], ["S", "8e", 0.3557, 0, 0]], "relaxed_in": "r²SCAN+rVV10", "starting_structure": "a calculated one from the Open Quantum Materials Database"}, "values": {"sites": {"K": {"Vzz_1e21_V_per_m2": -1.4, "asymmetry": 0.56, "Vzz_axis": "along b", "isotope": "39K", "quadrupole_coupling_size_MHz": 2.04, "highest_NQR_line_MHz": 1.07}, "Zr": {"Vzz_1e21_V_per_m2": 3.51, "asymmetry": 0.62, "isotope": "91Zr", "quadrupole_coupling_size_MHz": 14.9, "highest_NQR_line_MHz": 4.21}, "S1": {"Vzz_1e21_V_per_m2": -2.39, "asymmetry": 0.21, "isotope": "33S", "quadrupole_coupling_size_MHz": 4.02, "highest_NQR_line_MHz": 2.02}, "S2": {"Vzz_1e21_V_per_m2": -0.56, "asymmetry": 0.06, "isotope": "33S", "quadrupole_coupling_size_MHz": 0.946, "highest_NQR_line_MHz": 0.473}}}, "ground_state": {"method": "r²SCAN+rVV10", "program": "dft", "energy_above_hull_meV_per_atom": 24, "magnetic_order": "none"}, "notes_on_the_results": {"notes": ["The remaining notes are on the crystal's structure and ground state.", "The crystal lies 24 meV per atom above another structure of this formula, one built by analogy with a form of Na₂ZrS₃, in space group C2/m."]}, "run_times": {"this_property": ["r²SCAN+rVV10 single point with electric field gradients (12 atoms, 128 k-points): 44 s on 4 vCPUs (Intel Xeon)."]}}